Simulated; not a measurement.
{"formula": "Be2GeSiP4", "space_group": "I-4", "property": "point defect", "of": {"defect": "Sm on Ge's site"}, "method": {"name": "HSE06 supercell at one k-point, with the atoms held where r²SCAN left them after a search in PBEsol, and corrected for its size, with the 4f electrons of Sm held in the core, as many as Sm³⁺ has", "program": "VASP 6.6.1, with our DFT code for the band gap and the permittivities, and pydefect 0.10.1 for the correction", "known_error": "This sort of defect wasn't checked systematically, but donors' levels deeper than 0.1 eV were 0.3 eV from measured ones on average, and anion vacancies' 0.5 eV; any level at which the 4f shell of Sm gains or loses an electron is missing, and so is any charge that needs one."}, "notes": ["Charges from +1 to −1 were calculated, in a supercell of 48 atoms whose images lie 9.6 Å apart. There, at one mean-value k-point, away from Γ, VASP relaxed ten defect structures with PBEsol, and then, with r²SCAN, the best at each charge that the defect held. A relaxation stops, often at its first step in the second functional, once it is predicted to gain under 4 meV more in the first or 8 meV in the second, and that gain is counted. One that runs out of steps may have up to 50 meV left. The size correction (after Kumagai and Oba) uses a static permittivity of 10.2 to 10.6 by axis.", "The 4f electrons of Sm are held in the core, so any band edge, level or trapping that they would bring is left out.", "This Sm has no valence electron left to give once the defect's charge is −1, so at +1 the further holes are on the host's atoms. Only the nearest neighbours are listed, so longer bonds may be left out."], "caution": "Some of these results are doubtful; see the notes after them.", "values": {"host_band_gap_eV": 1.58, "stable_charges": [0, -1], "transition_levels": [{"charges": "0/-1", "above_valence_band_eV": null, "below_conduction_band_eV": null}]}, "structure": {"cell": {"a": 5.152, "c": 10.293}, "sites": [["Be", "2a", 0, 0, 0], ["Be", "2c", 0, 0.5, 0.25], ["Ge", "2b", 0, 0, 0.5], ["Si", "2d", 0, 0.5, 0.75], ["P", "8g", 0.2306, 0.2437, 0.1274]], "relaxed_in": "r²SCAN", "starting_structure": "a calculated one from the Open Quantum Materials Database"}, "ground_state": {"method": "r²SCAN", "program": "our DFT code", "energy_above_hull_meV_per_atom": 0, "magnetic_order": "none"}, "notes_on_the_results": {"notes": ["VASP then ran HSE06 on three of the defect's structures and on the perfect cell, with the atoms held. Those are the states that were stable in r²SCAN or might become so, and the hybrid hasn't tested any other charge. The valence-band top is the perfect cell's highest level, moved by r²SCAN's step from its k-point to the true top, and the gap of 1.6 eV is HSE06's by our DFT code.", "A carrier is widely spread in the hybrid. In so small a cell its exchange with itself and the size correction then make its level too deep, so that isn't settled. In our tests such acceptors came out 0.15 to 0.35 eV deeper than measured.", "A charge of +1 isn't counted, since its last carriers are probably the band's own, which only so small a cell holds near the defect.", "As the Fermi level rises through the gap, the defect's charge seems to go from +1 to 0, then −1. (+1/0) isn't settled, and came out 0.16 eV above the valence-band top and 1.42 eV below the conduction-band bottom. (0/−1) isn't settled, and came out 0.42 eV above the valence-band top and 1.16 eV below the conduction-band bottom.", "Counting from the valence-band top, the study from r²SCAN's energies, in the same gap, has (0/−1) at 0.24 eV.", "At a charge of −1, it has 4 P at 2.66 Å, where Ge had 4 P at 2.32 Å. At a charge of 0, with one unpaired electron and 51% of the atoms' spin on two P and one Sm, it has 4 P at 2.65 to 2.74 Å, where Ge had 4 P at 2.32 Å, and lies 0.4 Å off the site. At a charge of +1, it has 4 P at 2.64 to 2.77 Å, where Ge had 4 P at 2.32 Å, and lies 0.6 Å off the site.", "At a charge of +1 and 0 a carrier has a wide orbital, which in so small a cell gains up to 0.16 eV too much by exchange with itself, so it may be bound that much less.", "The remaining notes are on the crystal's structure and ground state.", "At its size, the gap in r²SCAN is typically 20 to 40% too narrow, by our tests, and can be under half the real one."]}, "run_times": {"this_property": ["Our DFT code, r²SCAN single point (8 atoms, 75 k-points): 7 s on 4 vCPUs (AMD EPYC).", "Our DFT code, HSE06 single point with band energies (8 atoms, 128 k-points, bands at 2 k-points): 36 s on 16 vCPUs (AMD EPYC).", "Our DFT code, r²SCAN single point with band energies (8 atoms, 128 k-points, bands at 4 k-points): 7 s on 4 vCPUs (AMD EPYC).", "Our DFT code, r²SCAN DFPT Γ-point phonons, permittivity and Born charges with their ground state (8 atoms, 128 k-points, 432-point k-mesh for the density and further k-points of its own for the field's response): 24 s on 16 vCPUs (AMD EPYC).", "pydefect, finite-size charge corrections, 12 runs: 2 to 4 s each on 4 vCPUs, summing to 29 s.", "Its runs, timed or not, include those on the perfect crystal, and the semilocal search for the defect's structures."]}}